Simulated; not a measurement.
{"formula": "La3NiPt2In3", "space_group": "P-62m", "property": "electron–phonon coupling and superconductivity", "method": {"name": "Harmonic phonons and their coupling to the electrons by linear response in PBEsol, with spin–orbit coupling, and then the isotropic Eliashberg equations, with an assumed μ* of 0.13, the conventional value (arXiv:cond-mat/9604124), which we take at the phonons' root mean square energy", "program": "dft", "known_error": "In our tests on 11 heavy superconductors it gave 0.4 to 3.4 times the measured transition temperatures, and typically 0.8 times."}, "notes": ["The mesh of phonons stands for a supercell 12 Å wide. The electrons' smearing of 0.4 eV, with which the phonons were calculated, can hide a weak charge-density wave. For the sums over the Fermi surface, the phonons and their coupling were interpolated onto a much denser mesh.", "Our own script gets the gap at 0 K, which is Δ and not 2Δ, from the isotropic transition by Mitrović's fit, the coherence length from that gap, and the penetration depth from λ and the plasma energy, as means over directions for a crystal without defects.", "It's in PBEsol since we don't run r²SCAN's linear response with spin–orbit coupling."], "caution": "Some of these results are doubtful; see the notes after them.", "structure": {"cell": {"a": 7.768, "c": 4.046}, "sites": [["La", "3f", 0.4159, 0, 0], ["Ni", "1a", 0, 0, 0], ["Pt", "2d", "1/3", "2/3", 0.5], ["In", "3g", 0.7642, 0, 0.5]], "relaxed_in": "r²SCAN", "starting_structure": "a guess, made by putting other elements into another crystal's structure, and relaxing or resizing it with learned potentials"}, "values": {"electron_phonon_coupling_lambda": 0.6, "lambda_by_the_element_that_moves": {"La": 0.21, "Ni": 0.05, "Pt": 0.15, "In": 0.19}, "three_lowest_branches_share_of_lambda_percent": 19, "most_strongly_coupled_share_of_the_zone_that_gives_half_of_lambda_percent": 44, "superconducting_temperature_K": 1.8, "superconducting_temperature_at_other_mu_star_K": {"0.10": 2.7, "0.16": 1.1}, "superconducting_temperature_anisotropic_K": 2.0, "superconducting_temperature_by_mcmillans_formula_K": 2.0, "superconducting_temperature_by_allen_and_dynes_formula_K": 2.1, "superconducting_gap_meV": 0.28, "gap_spread_percent": 15, "london_penetration_depth_nm": 83, "coherence_length_nm": 130, "sommerfeld_coefficient_with_phonon_enhancement_mJ_per_K2_per_mol_of_formula_units": 32, "states_of_both_spins_at_fermi_level_per_eV_per_atom": 0.94, "plasma_energy_eV": 3.0, "root_mean_square_fermi_speed_1e6_m_per_s": 0.29, "coupling_weighted_logarithmic_mean_phonon_energy_meV": 11, "coupling_weighted_root_mean_square_phonon_energy_meV": 12, "lambda_times_mean_square_phonon_energy_meV2": 90, "phonon_energy_below_which_half_of_lambda_lies_meV": 11, "highest_phonon_energy_meV": 24}, "ground_state": {"method": "r²SCAN", "program": "dft", "energy_above_hull_meV_per_atom": 0, "magnetic_order": "none"}, "notes_on_the_results": {"notes": ["The values aren't for the structure given, but for the one to which it relaxes again in PBEsol without spin–orbit coupling, where its volume is 3.6% smaller.", "The anisotropic transition temperature is from equations that let the gap vary over the Fermi surface, and follow the density of states away from the Fermi level. At a quarter of that temperature, the middle 90% of the states at the Fermi level have gaps of 0.28 to 0.33 meV, a spread of 15% of their mean.", "With an eighth of the points on the mesh for the Fermi surface, λ comes out within 1%, and the transition within 0.1 K. The full mesh's density of states is within 3% of the converged one. The phonons' own mesh wasn't refined. At q = (0, 0, 0.5) and q = (0.5, 0, 0.5) in the reciprocal axes of the cell that is given, where a distortion would double the primitive cell, the phonons are merely interpolated, so an instability there could be missed.", "The Fermi level lies on a narrow peak, where the density of states is 36% above its mean over about 0.2 eV either way. The smeared phonons don't feel that peak, and scattering would wash it out, so λ may be too high. Spin fluctuations are left out, and if they are strong here they would lower the transition, or remove it."]}, "run_times": {"this_property": ["PBEsol single point, 2 runs (9 atoms): 10 s (54 k-points) and 35 s (637 k-points) on 4 vCPUs (Intel Xeon).", "PBEsol relaxation (9 atoms, 225 k-points, 5 steps): 32 s on 4 vCPUs (Intel Xeon).", "PBEsol relaxation (9 atoms, 637 k-points, 5 steps): 12 s on 16 vCPUs (Intel Xeon).", "PBEsol+SOC DFPT electron–phonon coupling with its ground state, Boltzmann resistivity and Eliashberg equations (9 atoms, 324 k-points, 12-point q-mesh, 6,144-point fine k- and q-mesh): 61 min on 60 vCPUs (Intel Xeon).", "Together these used 61 vCPU-hours."]}}